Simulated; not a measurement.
{"formula": "BaNd2NiO5", "space_group": "Immm", "property": "Bader charges", "method": {"name": "r²SCAN+U (U = 2.4 eV on Ni), with Bader's analysis of the density", "program": "our DFT code", "known_error": "In our tests on ten compounds of lanthanides with 4f in the core, our DFT code's charge on the lanthanide was 0.03 to 0.08 e higher than VASP's, and no other element's differed by more."}, "notes": ["Sites are numbered by element in the order of the structure's list, and are given only where an element's atoms differ by 0.05 e or more.", "A Bader charge is not an oxidation state: in a salt it's usually smaller, and in an alloy it also counts how the atoms share the space.", "Our own script averages the atoms' charges, and gives any maximum of the density on a bond between two like atoms of a non-metal or metalloid to those atoms.", "The remaining notes are on the crystal's structure and ground state.", "Nd is calculated as trivalent, with its 4f electrons held in the core, so their moment and levels are left out. Its PAW file is pslibrary's, regenerated with an added f projector that was set by agreement with VASP.", "In our tests on oxides of divalent Mn or Ni, the gap in r²SCAN with a U was mostly too narrow, by up to 1.8 eV.", "r²SCAN+U can choose the wrong magnetic order, or give one to a crystal that really has none."], "structure": {"cell": {"a": 3.837, "b": 5.942, "c": 11.739}, "sites": [["Ba", "2a", 0, 0, 0], ["Nd", "4j", 0.5, 0, 0.2975], ["Ni", "2c", 0.5, 0.5, 0], ["O", "2d", 0.5, 0, 0.5], ["O", "8l", 0, 0.2415, 0.3558]], "relaxed_in": "r²SCAN+U (U = 2.4 eV on Ni)", "starting_structure": "a measured one from the Crystallography Open Database"}, "values": {"mean_charges_e": {"Ba": 1.56, "Nd": 2.12, "Ni": 1.25, "O": -1.41}, "charges_of_unlike_sites_e": {"O1": -1.37, "O2": -1.42}, "mean_basin_volumes_Å3": {"Ba": 24.0, "Nd": 16.3, "Ni": 8.8, "O": 13.7}}, "ground_state": {"method": "r²SCAN+U", "program": "our DFT code", "energy_above_hull_meV_per_atom": 0, "magnetic_order_without_4f_moments": "antiferromagnetic"}, "run_times": {"this_property": ["Our DFT code, r²SCAN+U single point with Bader charges (18 atoms, 160 k-points, spin-polarised): 25 s on 16 vCPUs (AMD EPYC)."]}}